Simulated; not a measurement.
{"formula": "CeCuSb2", "space_group": "P4/nmm", "property": "altermagnetism and spin splitting", "method": {"name": "r²SCAN", "program": "dft", "known_error": "Its classing of a given order agreed with a second analysis for all 137 antiferromagnets in our tests, so it is as sure as the calculated order and structure."}, "notes": ["These values belong to the calculated collinear order, which may well not be the real one, and another order would have others.", "In the calculated order, spins are opposed in half of the Ce–Ce pairs at 4.36 Å and in half at 5.96 Å. The real crystal's pattern can be another.", "The values leave out spin–orbit coupling.", "The remaining notes are on the crystal's structure and ground state.", "r²SCAN leaves the 4f electron of trivalent Ce at the Fermi level, which can make an insulator a metal. A partly filled 4f shell has several states in r²SCAN, and a calculation can end in one that is up to 0.1 eV per atom above the lowest.", "r²SCAN can give a metal moments that are too large, or that the real one lacks, and can choose the wrong order."], "caution": "The crystal's structure or ground state is in some doubt; see the notes after the results.", "structure": {"origin_choice": 2, "cell": {"a": 4.358, "c": 10.228}, "sites": [["Ce", "2c", 0.25, 0.25, 0.2495], ["Cu", "2a", 0.75, 0.25, 0], ["Sb", "2b", 0.75, 0.25, 0.5], ["Sb", "2c", 0.25, 0.25, 0.8511]], "relaxed_in": "r²SCAN", "starting_structure": "a calculated one from the Materials Project"}, "values": {"is_altermagnet": false, "largest_spin_moment_within_a_sphere_μB": 0.95}, "ground_state": {"method": "r²SCAN", "program": "dft", "energy_above_hull_meV_per_atom": 0, "magnetic_order": "antiferromagnetic", "kind_of_order_is_decided_in_this_method": false}, "notes_on_the_results": {"notes": ["It isn't an altermagnet, since a translation takes one spin's atoms to the other's, which makes the two spins' bands the same at every k-point. None of the orders that were searched is one.", "The remaining notes are on the crystal's structure and ground state.", "The magnetic order is undecided, since the lowest states are too close to rank with confidence.", "An earlier run with moments ended about 31 meV per atom below the ground state that is given, in a state of the electrons that the final runs didn't find again. So the crystal's energy is probably too high by about that, and the differences between its magnetic orders are in doubt."]}}